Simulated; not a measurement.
{"formula": "La8GaSn2", "space_group": "C2/m", "property": "Bader charges", "method": {"name": "r²SCAN, with Bader's analysis of the density", "program": "our DFT code", "known_error": "In our tests on over 100 crystals, our DFT code's and VASP's mean charges of an element differed by 0.01 e in the median, and by about 0.3 e at most, in perchlorates, where our DFT code's match a calculation with all the electrons."}, "notes": ["Sites are numbered by element in the order of the structure's list, and are given only where an element's atoms differ by 0.05 e or more.", "A Bader charge is not an oxidation state: in a salt it's usually smaller, and in an alloy it also counts how the atoms share the space.", "Our own script averages the atoms' charges, and gives any maximum of the density on a bond between two like atoms of a non-metal or metalloid to those atoms.", "Electrons between the atoms, as in an electride, count as an atom's unless the density has a maximum there.", "The values leave out spin–orbit coupling."], "caution": "The crystal's structure or ground state is in some doubt; see the notes after the results.", "values": {"mean_charges_e": {"La": 0.71, "Ga": -1.91, "Sn": -1.89}, "charges_of_unlike_sites_e": {"La1": 0.54, "La2": 0.84, "La3": 0.76, "La4": 0.71}, "mean_basin_volumes_Å3": {"La": 30.3, "Ga": 34.5, "Sn": 41.1}}, "structure": {"cell": {"a": 19.852, "b": 5.386, "c": 7.079, "beta": 108.22}, "sites": [["La", "4i", 0.0873, 0, 0.4626], ["La", "4i", 0.1548, 0, 0.9902], ["La", "4i", 0.2833, 0, 0.6953], ["La", "4i", 0.4968, 0, 0.2295], ["Ga", "2a", 0, 0, 0], ["Sn", "4i", 0.3291, 0, 0.2704]], "relaxed_in": "r²SCAN", "starting_structure": "a calculated one from the Alexandria database"}, "ground_state": {"method": "r²SCAN", "program": "our DFT code", "energy_above_hull_meV_per_atom": 60, "magnetic_order": "ferromagnetic", "kind_of_order_is_decided_in_this_method": false}, "notes_on_the_results": {"notes": ["The remaining notes are on the crystal's structure and ground state.", "The magnetic order is undecided, since the lowest states are too close to rank with confidence. DFT often gives a metal weak moments that the real one lacks, so this one's may not be real."]}, "run_times": {"this_property": ["Our DFT code, r²SCAN single point with Bader charges (11 atoms, 280 k-points, spin-polarised): 2.0 min on 16 vCPUs (AMD EPYC)."]}}